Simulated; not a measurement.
{"formula": "PbIn2I2Br2", "space_group": "C2/m", "property": "one free layer's structure and bands, and the energy to peel it off the crystal", "method": {"name": "r²SCAN+rVV10, with HSE06 for the gap that is marked so", "program": "dft", "known_error": "In our tests its exfoliation energies lay within the wide scatter of measurements for three crystals and 35% under the one measurement for a fourth, the gaps of 11 monolayers were on average a fifth narrower than tunnelling spectra give on a substrate (which itself narrows them), and the ionisation energies of three dichalcogenides were within 0.15 eV of the usual values on a substrate, so that with the narrow gaps their affinities came out 0.4 to 0.6 eV too large, while wide-gap BN's ionisation energy was 1.5 eV too small. Those tests were all without HSE06."}, "notes": ["The layer's other figures leave out spin–orbit coupling.", "The layer was relaxed with about 14 Å of vacuum between its images, keeping its symmetry, and wasn't tested for distortions or unstable vibrations. Its cell is converged to about 0.3% by its stress, with any steps made between relaxations in fixed cells.", "The space group and the ground state are the bulk crystal's, as are the sizes of the errors in the later notes, though their warnings about the method hold for the layer too.", "The remaining notes are on the crystal's structure and ground state.", "Without spin–orbit coupling, the gap in r²SCAN+rVV10 of a compound of Pb, Bi or Po can be far wider than the real one, as it is in PbTe and Bi₂Te₃.", "With spin–orbit coupling a gap in r²SCAN+rVV10 is usually too narrow, so it needn't be nearer the real one than the gap without."], "caution": "Some of these results are doubtful; see the notes after them.", "structure": {"free_layer": {"layer_group_in_its_standard_setting": "c2/m11", "cell": {"a": 4.367, "b": 9.224, "gamma": 103.69}, "columns": ["element", "x", "y", "height_Å"], "atoms": [["Pb", 0.0, 0.0, 0.0], ["In", 0.1988, 0.3976, -1.998], ["In", 0.8012, 0.6024, 1.998], ["I", 0.8326, 0.6652, -1.168], ["I", 0.1674, 0.3348, 1.168], ["Br", 0.5568, 0.1137, -1.852], ["Br", 0.4432, 0.8863, 1.852]], "relaxed_in": "r²SCAN+rVV10"}, "bulk_crystal": {"cell": {"a": 15.891, "b": 4.448, "c": 7.974, "beta": 112.04}, "sites": [["Pb", "2a", 0, 0, 0], ["In", "4i", 0.129, 0, 0.5661], ["I", "4i", 0.2141, 0, 0.2324], ["Br", "4i", 0.4821, 0, 0.2426]], "relaxed_in": "r²SCAN+rVV10", "starting_structure": "a calculated one from the Alexandria database"}}, "values": {"exfoliation_energy_meV_per_Å2": 17.2, "exfoliation_energy_meV_per_atom": 97, "layer_band_gap_eV": 2.49, "layer_gap_is_direct": true, "layer_valence_top_at": "Γ", "layer_conduction_bottom_at": "Γ", "layer_band_gap_hse06_eV": 2.78, "layer_band_gap_with_spin_orbit_eV": 2.13, "layer_ionisation_energy_eV": 5.74, "layer_electron_affinity_eV": 3.25, "layer_magnetic_order": "none", "layer_thickness_between_outermost_nuclei_Å": 4.0, "layer_strain_when_freed_percent": {"least": -1.8, "greatest": 0.7}, "layer_spacing_in_the_crystal_Å": 6.6, "shortest_contact_between_layers_Å": 3.52}, "ground_state": {"method": "r²SCAN+rVV10", "program": "dft", "energy_above_hull_meV_per_atom": 48, "magnetic_order": "none"}, "notes_on_the_results": {"notes": ["Where the edges lie is less sure than the gap, since other valleys may come close.", "In HSE06, by the DFT code, at the same positions and without spin–orbit coupling, the layer's gap is 2.78 eV, direct or nearly so. The crystal's gap in HSE06 is 1.95 eV.", "In the DFT code's r²SCAN+rVV10, the layer's gap is 2.13 eV with spin–orbit coupling and 2.48 eV without.", "The shortest contact between the crystal's layers is In–Br, which may be partly a chemical bond, unlike those in the van der Waals crystals of our tests."]}, "run_times": {"this_property": ["r²SCAN+rVV10 single point, 16 runs (7 atoms): from 6 s to 29 s (both of those: 60 k-points) on 4 vCPUs, summing to 4.1 min.", "r²SCAN+rVV10 relaxation in a fixed cell, 4 runs (7 atoms, 15 k-points, cell with vacuum): from 26 s (6 steps) to 30 s (5 steps) on 4 vCPUs (Intel Xeon), summing to 1.9 min.", "r²SCAN+rVV10 single point with band energies, 4 runs (7 atoms): from 5 s (18 k-points, bands at 39 k-points, cell with vacuum) to 16 s (12 k-points, bands at 36 k-points) on 16 vCPUs, summing to 47 s.", "HSE06 single point with band energies (7 atoms, 12 k-points, bands at 6 k-points): 18 s on 32 vCPUs (Intel Xeon).", "HSE06 single point with band energies (7 atoms, 36 k-points, bands at 6 k-points): 18 s on 16 vCPUs (Intel Xeon).", "r²SCAN+rVV10+SOC single point with band energies, 2 runs (7 atoms, 15 k-points, cell with vacuum): 14 s (with a search for the band edges over many further k-points) and 16 s (bands at 9 k-points) on 16 vCPUs (Intel Xeon).", "Together these used 59 vCPU-minutes."]}}